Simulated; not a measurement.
{"formula": "Sc6Co2Ga", "space_group": "Immm", "property": "electric field gradients and quadrupole couplings", "method": {"name": "r²SCAN", "program": "dft", "known_error": "In our tests on 74 crystals, none a known magnet or with a U, 83 quadrupole couplings lay typically 10% from the measured ones, but small ones can be far off, and in four salts with nearly degenerate d orbitals Fe's Mössbauer splittings were mostly 1.6 to 3 times too large."}, "notes": ["The gradients are for atoms at rest. Vzz is the tensor's principal value of largest size. A coupling is the size of eQVzz/h, for the isotope's tabulated quadrupole moment Q (Stone, IAEA, INDC(NDS)-0833, 2021). A site's number counts its element's sites in the structure's order.", "The gradients are those of the magnetic state, whose order, uneven filling of the orbitals or slight distortion can give a site a gradient or an asymmetry that the structure's symmetry forbids. Where it makes a site's atoms differ, the largest is given. An NQR line leaves out the hyperfine field of that order, which would split it.", "The remaining notes are on the crystal's structure and ground state.", "r²SCAN puts the magnetic metals Cr, Fe and Co too low in energy beside many of their compounds, so one that has been made can seem unstable, most of all where that element is among its competing phases."], "caution": "Some of these results are doubtful; see the notes after them.", "values": {"sites": {"Sc1": {"Vzz_1e21_V_per_m2": 2.81, "asymmetry": 0.75, "isotope": "45Sc", "quadrupole_coupling_size_MHz": 15.0, "highest_NQR_line_MHz": 3.01}, "Sc2": {"Vzz_1e21_V_per_m2": -0.64, "asymmetry": 0.6, "isotope": "45Sc", "quadrupole_coupling_size_MHz": 3.4, "highest_NQR_line_MHz": 0.7}, "Sc3": {"Vzz_1e21_V_per_m2": -4.22, "asymmetry": 0.03, "isotope": "45Sc", "quadrupole_coupling_size_MHz": 22.4, "highest_NQR_line_MHz": 4.81}, "Co1": {"Vzz_1e21_V_per_m2": 6.78, "asymmetry": 0.26, "isotope": "59Co", "quadrupole_coupling_size_MHz": 68.9, "highest_NQR_line_MHz": 14.7}, "Co2": {"Vzz_1e21_V_per_m2": -5.5, "asymmetry": 0.8, "isotope": "59Co", "quadrupole_coupling_size_MHz": 55.8, "highest_NQR_line_MHz": 11.1}, "Ga1": {"Vzz_1e21_V_per_m2": -3.26, "asymmetry": 0.5, "Vzz_axis": "along c", "isotope": "69Ga", "quadrupole_coupling_size_MHz": 13.5, "highest_NQR_line_MHz": 7.01}, "Ga2": {"Vzz_1e21_V_per_m2": -1.02, "asymmetry": 0.68, "Vzz_axis": "along a", "isotope": "69Ga", "quadrupole_coupling_size_MHz": 4.24, "highest_NQR_line_MHz": 2.28}}}, "structure": {"cell": {"a": 8.657, "b": 8.816, "c": 9.122}, "sites": [["Sc", "8l", 0, 0.2988, 0.2396], ["Sc", "8m", 0.1936, 0, 0.1745], ["Sc", "8n", 0.2795, 0.3166, 0], ["Co", "4g", 0, 0.1566, 0], ["Co", "4i", 0, 0, 0.3801], ["Ga", "2b", 0, 0.5, 0.5], ["Ga", "2d", 0.5, 0, 0.5]], "relaxed_in": "r²SCAN", "starting_structure": "a calculated one from the Alexandria database"}, "ground_state": {"method": "r²SCAN", "program": "dft", "energy_above_hull_meV_per_atom": 28, "magnetic_order": "antiferromagnetic", "kind_of_order_is_decided_in_this_method": false}, "notes_on_the_results": {"notes": ["By Löwdin's projections, Ga1's p orbital along the axis of Vzz holds 1.08 electrons, and the two across it 1.04 each on average; Ga2's p orbital along the axis of Vzz holds 1.02 electrons, and the two across it 0.99 each on average. These counts move charge from anions to cations, so they compare only between sites with like neighbours, and to about 0.03 electron. In our tests an imbalance of under 0.2 electron followed the gradient poorly.", "At Sc1, Sc2, Sc3, Co1 and Co2, a coarser mesh of k-points may change the gradient by up to a quarter, or by 0.04 × 10²¹ V/m² where it is small.", "Where the asymmetry is near 1, Vzz's sign and axis say little.", "The remaining notes are on the crystal's structure and ground state.", "The magnetic order is undecided, since the lowest states are too close to rank with confidence. DFT often gives a metal weak moments that the real one lacks, so this one's may not be real."]}, "run_times": {"this_property": ["r²SCAN single point with electric field gradients (36 atoms, 150 k-points, spin-polarised): 7.9 min on 16 vCPUs (AMD EPYC).", "r²SCAN single point with electric field gradients (36 atoms, 96 k-points, spin-polarised): 4.2 min on 32 vCPUs (AMD EPYC).", "r²SCAN single point (36 atoms, 128 k-points, spin-polarised): 29 min on 32 vCPUs (Intel Xeon).", "Together these used 20 vCPU-hours."]}}